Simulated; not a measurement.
{"formula": "Fe4Ni3", "space_group": "I4/mmm", "property": "electric field gradients and quadrupole couplings", "method": {"name": "r²SCAN", "program": "our DFT code", "known_error": "In our tests on 74 crystals, none a known magnet or with a U, 83 quadrupole couplings lay typically 10% from the measured ones, but small ones can be far off, and in four salts with nearly degenerate d orbitals Fe's Mössbauer splittings were mostly 1.6 to 3 times too large."}, "notes": ["The gradients are for atoms at rest. Vzz is the tensor's principal value of largest size. A coupling is the size of eQVzz/h, for the isotope's tabulated quadrupole moment Q (Stone, IAEA, INDC(NDS)-0833, 2021). A site's number counts its element's sites in the structure's order.", "The gradients are those of the magnetic state, whose order, uneven filling of the orbitals or slight distortion can give a site a gradient or an asymmetry that the structure's symmetry forbids. Where it makes a site's atoms differ, the largest is given. An NQR line leaves out the hyperfine field of that order, which would split it.", "The remaining notes are on the crystal's structure and ground state.", "r²SCAN puts the magnetic metals Cr, Fe and Co too low in energy beside many of their compounds, so one that has been made can seem unstable, most of all where that element is among its competing phases.", "r²SCAN can give a metal moments that are too large, or that the real one lacks, and can choose the wrong order."], "caution": "Some of these results are doubtful; see the notes after them.", "values": {"sites": {"Fe1": {"Vzz_1e21_V_per_m2": 1.39, "asymmetry": 0.0}, "Fe2": {"Vzz_1e21_V_per_m2": 1.12, "asymmetry": 0.0}, "Ni1": {"Vzz_1e21_V_per_m2": -3.02, "asymmetry": 0.0, "Vzz_axis": "along c", "isotope": "61Ni", "quadrupole_coupling_size_MHz": 11.8, "highest_NQR_line_MHz": 5.91}, "Ni2": {"Vzz_1e21_V_per_m2": -4.25, "asymmetry": 0.0, "Vzz_axis": "along c", "isotope": "61Ni", "quadrupole_coupling_size_MHz": 16.6, "highest_NQR_line_MHz": 8.32}}}, "structure": {"cell": {"a": 2.84, "c": 19.83}, "sites": [["Fe", "4e", 0, 0, 0.1469], ["Fe", "4e", 0, 0, 0.4277], ["Ni", "2a", 0, 0, 0], ["Ni", "4e", 0, 0, 0.2865]], "relaxed_in": "r²SCAN", "starting_structure": "a calculated one from the Alexandria database"}, "ground_state": {"method": "r²SCAN", "program": "our DFT code", "energy_above_hull_meV_per_atom": 73, "magnetic_order": "ferromagnetic"}, "notes_on_the_results": {"notes": ["By Löwdin's projections, Ni1's d orbitals hold 8.78 electrons, and dxy + dx²−y² − (dxz + dyz)/2 − dz² is −0.06, with z along the axis of Vzz; Ni2's d orbitals hold 8.84 electrons, and dxy + dx²−y² − (dxz + dyz)/2 − dz² is −0.09, with z along the axis of Vzz. These counts move charge from anions to cations, so they compare only between sites with like neighbours, and to about 0.03 electron. A positive imbalance makes Vzz more positive, but uneven p orbitals, which aren't counted, often outweigh it.", "The gradient at Ni1 and Ni2 is less sure than the known error says. In our repeats of gradients over 0.3 × 10²¹ V/m² that passed our other checks, our DFT code's and VASP's sizes differed by over a quarter at 17 of 48 sites of Ni and 12 of 44 of Ir, against 4% of all others.", "At Fe1 and Fe2, a coarser mesh of k-points may change the gradient by up to a quarter, or by 0.04 × 10²¹ V/m² where it is small.", "The remaining notes are on the crystal's structure and ground state.", "Another structure of this formula, one from Alexandria in space group P-1, lies 43 meV per atom below the crystal."]}, "run_times": {"this_property": ["Our DFT code, r²SCAN single point with electric field gradients, 2 runs (7 atoms, spin-polarised): 43 s (2,304 k-points) and 84 s (5,400 k-points) on 16 vCPUs (AMD EPYC).", "Our DFT code, r²SCAN single point (7 atoms, 1,152 k-points, spin-polarised): 82 s on 4 vCPUs (AMD EPYC).", "Together these used 39 vCPU-minutes."]}}